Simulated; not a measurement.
{"formula": "Ni2ZnB", "space_group": "C2/m", "property": "Bader charges", "method": {"name": "r²SCAN, with Bader's analysis of the density", "program": "our DFT code", "known_error": "In our tests on over 100 crystals, our DFT code's and VASP's mean charges of an element differed by 0.01 e in the median, and by about 0.3 e at most, in perchlorates, where our DFT code's match a calculation with all the electrons."}, "notes": ["Sites are numbered by element in the order of the structure's list, and are given only where an element's atoms differ by 0.05 e or more.", "A Bader charge is not an oxidation state: in a salt it's usually smaller, and in an alloy it also counts how the atoms share the space.", "Our own script averages the atoms' charges, and gives any maximum of the density on a bond between two like atoms of a non-metal or metalloid to those atoms.", "Electrons between the atoms, as in an electride, count as an atom's unless the density has a maximum there."], "structure": {"cell": {"a": 9.445, "b": 2.818, "c": 5.938, "beta": 92.86}, "sites": [["Ni", "4i", 0.0396, 0, 0.3021], ["Ni", "4i", 0.2293, 0, 0.6639], ["Zn", "4i", 0.3693, 0, 0.0328], ["B", "4i", 0.4055, 0, 0.4488]], "relaxed_in": "r²SCAN", "starting_structure": "a calculated one from the Open Quantum Materials Database"}, "values": {"mean_charges_e": {"Ni": -0.02, "Zn": 0.26, "B": -0.22}, "charges_of_unlike_sites_e": {"Ni1": 0.03, "Ni2": -0.07}, "mean_basin_volumes_Å3": {"Ni": 10.4, "Zn": 11.8, "B": 6.8}}, "ground_state": {"method": "r²SCAN", "program": "our DFT code", "energy_above_hull_meV_per_atom": 1, "magnetic_order": "none"}, "run_times": {"this_property": ["Our DFT code, r²SCAN single point with Bader charges (8 atoms, 1,152 k-points): 16 s on 16 vCPUs (AMD EPYC)."]}}